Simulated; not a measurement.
{"formula": "Mo0.65Hf0.35Se2", "space_group": "R3m", "property": "random alloy", "of": {"alloy": "Mo1-xHfxSe2", "x": 0.35}, "method": {"name": "r²SCAN+rVV10 on a special quasirandom cell of 60 atoms, at 0 K and without the entropy of mixing", "program": "The DFT code, and icet 4.0 for the arrangement", "known_error": "We have no test on such alloys, and in our tests on eight alloys of two metals, the mixing energy missed the measured or fitted one by 17 meV per atom on average, and by 48 in Cu–Au."}, "notes": ["In our tests on metals, r²SCAN made strong magnets' moments 14% too large on average, and gave moments to many that have no magnetic order, which can also shift a mixing energy.", "Without a U, r²SCAN's gap in a compound with moments on an open d shell can be several times too narrow, or missing.", "The distances are means over each shared site's 6 nearest atoms.", "The formation energy is relative to hcp Hf, bcc Mo and trigonal Se.", "Our list of phases has no other structure of this formula, so none was compared."], "caution": "Some of these results are doubtful; see the notes after them.", "values": {"mixing_energy_meV_per_atom": 70.3, "interaction_parameter_eV_per_shared_site": 0.927, "formation_energy_eV_per_atom": -0.891, "net_spin_moment_μB_per_atom": 0.03, "mean_sizes_of_spin_moments_in_atomic_spheres_μB": {"Mo": 0.19}, "density_g_per_cm3": 7.11, "volume_Å3_per_atom": 22.0, "volume_above_vegards_law_percent": -0.8, "mean_nearest_neighbour_distances_Å": {"Mo–Se": 2.55, "Hf–Se": 2.65}}, "structure": {"cell": {"a": 3.436, "c": 19.37}, "sites": [[{"Mo": 0.65, "Hf": 0.35}, "3a", 0, 0, 0], ["Se", "3a", 0, 0, 0.2481], ["Se", "3a", 0, 0, 0.4188]], "relaxed_in": "r²SCAN+rVV10", "starting_structure": "one between the relaxed MoSe2 and HfSe2, both begun in the structure of MoSe2, which is a calculated one from the Open Quantum Materials Database"}, "ground_state": {"method": "r²SCAN+rVV10", "program": "dft", "energy_above_hull_meV_per_atom": 140}, "notes_on_the_results": {"notes": ["The cell has no gap in r²SCAN+rVV10, so HSE06 wasn't run.", "By a learned potential, HfSe2 would distort in this structure and gain 6 meV per atom. Its energy and volume leave that out, while the alloy's cell was free to distort, so the mixing energy may be too low, and the departure from Vegard's law may be the distortion's.", "Among measured and predicted phases the hull is of MoSe2 (R3m) and HfSe2 (P-3m1), and lies 70 meV per atom below the end members in this structure, from which the mixing energy is taken.", "The mixing energy takes the end members on the cell's own k-points, and would be 70.3 meV per atom with them on their usual meshes. In our tests on small cells of metals, the k-points left errors of up to 4 meV per atom in the mixing energy.", "Neither end member was found to have moments, and the cell was started with parallel spins on Hf. Another cell, which was started without spin, gave a mixing energy of 71.4 meV per atom, at x = 0.35. No other start was tried, so a lower state may exist.", "Of its spins, 1 of the 5 on Mo ended against the net moment, and none had turned over.", "The structure is the supercell's average, in MoSe2's symmetry, and the atoms lie up to 0.20 Å from its sites. A learned potential took the relaxation's first steps, and DFT finished it."]}, "run_times": {"this_property": ["r²SCAN+rVV10 single point, 7 runs (3 atoms): from 5 s (196 k-points, spin-polarised) to 48 s (1,800 k-points) on 4 vCPUs (AMD EPYC), summing to 2.1 min.", "r²SCAN+rVV10 single point, 2 runs (60 atoms): 3.2 min (48 k-points) and 5.0 min (90 k-points) on 16 vCPUs (AMD EPYC).", "r²SCAN+rVV10 single point, 2 runs (60 atoms, spin-polarised): 5.6 min (48 k-points) and 6.9 min (90 k-points) on 32 vCPUs (AMD EPYC).", "r²SCAN+rVV10 relaxation, 5 runs (3 atoms): from 3 s (196 k-points, 2 steps) to 17 s (256 k-points, 6 steps) on 4 vCPUs (AMD EPYC), summing to 45 s.", "r²SCAN+rVV10 relaxation, 2 runs (60 atoms, 18 k-points): 3.6 min (7 steps) and 9.6 min (spin-polarised, 6 steps) on 16 vCPUs (AMD EPYC).", "r²SCAN+rVV10 single point with band energies, 6 runs (3 atoms): from 3 s (196 k-points, bands at 19 k-points) to 13 s (338 k-points, bands at 181 k-points) on 4 vCPUs (AMD EPYC), summing to 45 s.", "r²SCAN+rVV10 single point with band energies, 4 runs (60 atoms, 90 k-points, spin-polarised): from 7.7 min (bands at 15 k-points) to 18 min (bands at 127 k-points) on 32 vCPUs (AMD EPYC), summing to 47 min.", "The learned potential PET-MAD, first guess at the structure, which DFT may not use (3 atoms): 11 s on 4 vCPUs (AMD EPYC).", "The learned potential PET-OMat, relaxations of the shaken end members, with the choice of their supercell (60 atoms): 93 s on 4 vCPUs (AMD EPYC).", "icet and the learned potential PET-OMat, search for a special quasirandom structure, and its relaxation to start DFT from (60 atoms): 69 s on 4 vCPUs (AMD EPYC).", "r²SCAN+rVV10 relaxation, unconverged, 2 runs (60 atoms, 18 k-points, 6 steps): 4.8 min and 13 min (spin-polarised) on 16 vCPUs (AMD EPYC).", "Together these used 43 vCPU-hours.", "Its runs, timed or not, include those on its pure end members."]}}